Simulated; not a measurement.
{"formula": "CrNb2S6", "space_group": "C2/m", "property": "lattice thermal conductivity", "of": {"temperature_K": 600}, "method": {"name": "the phonons' Boltzmann equation by relaxation times, with three-phonon and isotope scattering but none by electrons or spins, and wave-like tunnelling between branches, on forces from r²SCAN+rVV10", "program": "The DFT code and phono3py 4.13, with our own scripts for the force constants", "known_error": "In our tests near 300 K, some in PBEsol, crystals that were too anharmonic for this method or had imaginary modes came out at 0.3 to 4 times the measured value."}, "notes": ["The crystal is taken as perfectly ordered, and any mixing of its elements on one kind of site, as in a solid solution, would usually lower the conductivity, and greatly if their masses differ widely.", "The forces are those of the ferromagnetic state that was calculated, at 0 K. Heat that the spins carry is left out, and so is their scattering of phonons. That scattering would lower the lattice's part, above all where the spins are disordered. In r²SCAN+rVV10 the crystal has no gap, or one of under 0.1 eV. Heat that electrons carry, which is most of a good metal's, is left out, and so is their scattering of phonons. In our test, InAs, InSb and black phosphorus, whose calculated gaps are under 0.1 eV, came within 13% of their measured conductivities. Cu, TiC and θ-TaN came within 15% of the lattice's part in published calculations that have that scattering, but W was 4 times as high. Al was about 2 to 3.5 times as high as published even without it. TiN, HfN, TaC and NbC, which were checked for their high values, were 4 to 9 times as high as published lattice parts.", "The supercells' electrons are smeared by 0.2 eV, which weakens any anomaly that comes from the Fermi surface.", "Wavevectors q are in the reciprocal axes of the conventional cell.", "The remaining notes are on the crystal's structure and ground state.", "Without a U, r²SCAN+rVV10 can turn an insulating sulfide or selenide with moments into a metal, as r²SCAN did GaV₄S₈ in our tests, though most such metals had no gap in HSE06 either.", "r²SCAN+rVV10 can give a metal moments that are too large, or that the real one lacks, and can choose the wrong order."], "caution": "Some of these results are doubtful; see the notes after them.", "structure": {"cell": {"a": 15.398, "b": 3.391, "c": 7.18, "beta": 107.96}, "sites": [["Cr", "2a", 0, 0, 0], ["Nb", "4i", 0.3429, 0, 0.6737], ["S", "4i", 0.1631, 0, 0.0827], ["S", "4i", 0.1685, 0, 0.5831], ["S", "4i", 0.4953, 0, 0.2339]], "relaxed_in": "r²SCAN+rVV10", "starting_structure": "a calculated one from the Alexandria database"}, "values": {"conductivity_W_per_m_K": null}, "ground_state": {"method": "r²SCAN+rVV10", "program": "dft", "energy_above_hull_meV_per_atom": 52, "magnetic_order": "ferromagnetic", "kind_of_order_is_decided_in_this_method": false}, "notes_on_the_results": {"notes": ["The conductivity isn't settled, since the fitted force constants give imaginary phonons, among them one of 60i cm⁻¹ at q = (1, 3/17, −4/9) (in the Brillouin zone of C2/m), moving the atoms mostly along b, with 93% of its kinetic energy on Nb. That may be the fit's error or a real instability.", "With the imaginary modes simply left out, phono3py gives 1.1 W/(m K) at 600 K, as a mean over directions, with principal values from 0.60 to 1.6. That is by relaxation times and tunnelling, and without four-phonon scattering. It may be far off, and counts as no value. In our test in DFT, five real crystals with modes of up to 110i cm⁻¹ came out at 0.3 to 1.9 times their measured conductivities.", "A separate calculation of its harmonic spectrum, by frozen waves, found no imaginary mode at its own wavevectors.", "The remaining notes are on the crystal's structure and ground state.", "The magnetic order is undecided, since the lowest states are too close to rank with confidence."]}, "run_times": {"this_property": ["Drawing of randomly displaced supercells: 1 s on 4 vCPUs (Intel Xeon).", "r²SCAN+rVV10 single point, 162 runs (spin-polarised): from 14 s (27 atoms, 3×3×3 k-mesh) to 77 s (45 atoms, 48 k-points) on 16 vCPUs (AMD EPYC), summing to 1.8 h.", "phono3py, harmonic phonons, after a fit of force constants to given forces (9 atoms, 918 q-points): 52 s on 16 vCPUs (AMD EPYC).", "phono3py, phonon Boltzmann transport by relaxation times with three-phonon scattering, after a fit of force constants to given forces (9 atoms, 918 q-points): 2.7 min on 16 vCPUs (AMD EPYC).", "Together these used 30 vCPU-hours."]}}